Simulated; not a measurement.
{"formula": "In2S3", "space_group": "Pbam", "property": "band gap", "method": {"name": "HSE06, without phonons or spin–orbit coupling, but for the values that name the coupling", "program": "dft", "known_error": "In our tests on 150 semiconductors to which it gave 1 to 4 eV, HSE06 missed the measured gap by 0.3 eV on average, and was up to about 1 eV too narrow in ionic ones."}, "structure": {"cell": {"a": 9.534, "b": 13.2, "c": 3.796}, "sites": [["In", "4g", 0.2414, 0.2411, 0], ["In", "4h", 0.2211, 0.9633, 0.5], ["S", "4g", 0.0726, 0.8804, 0], ["S", "4g", 0.1661, 0.5695, 0], ["S", "4h", 0.1061, 0.3119, 0.5]], "relaxed_in": "r²SCAN+rVV10", "starting_structure": "a calculated one from the Open Quantum Materials Database"}, "values": {"band_gap_eV": 2.11, "gap_type": "direct", "valence_top_at": "Γ", "conduction_bottom_at": "Γ", "least_direct_gap_eV": 2.11, "band_gap_with_spin_orbit_eV": 2.11}, "measured": ["Measured on In2S3 (β, I41/amd): band gap 2.1 eV (indirect).", "Measured on In2S3 (I41/amd): band gap 2.1 eV.", "Measured on In2S3 (β, I41/amd): smallest direct gap 2.0 eV (300 K, optical).", "Measured on In2S3 (β, I41/amd): smallest direct gap 2.03 eV (300 K, optical).", "Measured on In2S3 (β, tetragonal, spinel type, I41/amd): smallest direct gap 2.03 eV."], "ground_state": {"method": "r²SCAN+rVV10", "program": "dft", "energy_above_hull_meV_per_atom": 73, "band_gap_eV": 1.61, "magnetic_order": "none"}, "notes_on_the_results": {"notes": ["Spin–orbit coupling doesn't change the gap in r²SCAN on this structure, and so is taken not to change HSE06's.", "The remaining notes are on the crystal's structure and ground state.", "The crystal's relaxation began in space group P2_1/c with 20 atoms in the primitive cell, and ended within 0.03 Å of the higher symmetry of space group Pbam.", "The crystal lies 73 meV per atom above another structure of this formula, a measured one (COD 4000813) in space group I4_1/amd."]}, "run_times": {"this_property": ["HSE06 single point with band energies (20 atoms, 24 k-points, bands at 6 k-points): 15 s on 32 vCPUs (AMD EPYC).", "r²SCAN single point (20 atoms, 20 k-points): 18 s on 4 vCPUs (Intel Xeon).", "r²SCAN single point (20 atoms, 84 k-points): 15 s on 16 vCPUs (Intel Xeon).", "r²SCAN single point with band energies, 2 runs (20 atoms, 20 k-points): 11 s (bands at 24 k-points) and 22 s (bands at 71 k-points) on 16 vCPUs (Intel Xeon).", "r²SCAN+SOC single point with band energies (20 atoms, 20 k-points, with a search for the band edges over many further k-points): 26 s on 16 vCPUs (Intel Xeon).", "Together these used 29 vCPU-minutes.", "Of these, the runs added for a study of the band edges with spin–orbit coupling (methods run: r²SCAN, r²SCAN+SOC) used 21 vCPU-minutes.", "A calculation may also rest on runs that weren't added for it."]}}